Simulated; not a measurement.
{"formula": "Ba2Rh4Sb3As", "space_group": "P-4m2", "property": "magnetic moments under pressure", "method": {"name": "r²SCAN, from cells of slightly less and more volume with the shape and atoms relaxed, at 0 K", "program": "dft", "known_error": "In our tests of r²SCAN on three strongly magnetic metals, the net moment's fall with pressure was within 12% of the measured one in two of them, but three times too small in YFe₂, and in 29 crystals whose d ln m/d ln V was 1 or more, another meta-GGA found no magnetic order in half, and typically differed by a factor of two in the rest."}, "notes": ["The values leave out spin–orbit coupling.", "The remaining notes are on the crystal's structure and ground state.", "The magnetic orders were compared without spin–orbit coupling, which is strong on Rh, and can change which is lowest."], "caution": "Some of these results are doubtful; see the notes after them.", "values": {"log_moment_slope_with_log_volume": 1.77, "hydrostatic_bulk_modulus_GPa": 94.6}, "structure": {"cell": {"a": 4.621, "c": 10.538}, "sites": [["Ba", "2g", 0, 0.5, 0.2579], ["Rh", "1a", 0, 0, 0], ["Rh", "1b", 0.5, 0.5, 0], ["Rh", "2g", 0, 0.5, 0.6121], ["Sb", "1c", 0.5, 0.5, 0.5], ["Sb", "2g", 0, 0.5, 0.8725], ["As", "1d", 0, 0, 0.5]], "relaxed_in": "r²SCAN", "starting_structure": "a calculated one from the Alexandria database"}, "ground_state": {"method": "r²SCAN", "program": "dft", "energy_above_hull_meV_per_atom": 72, "magnetic_order": "ferromagnetic", "kind_of_order_is_decided_in_this_method": false}, "notes_on_the_results": {"notes": ["With 2% less and more volume (steps of 0.02 in ln V), and the shape and atoms relaxed, in the same magnetic order, the pressure changes by +2.00 and −1.78 GPa, which is a bulk modulus of 94.6 GPa. Each 1% of volume changes a by 0.33% and c by 0.35%.", "The integral of the spin density's size, which is 0.09 μB per atom, changes by −3.36% when squeezed and by +3.73% when stretched, so d ln m/d ln V is 1.77. The net moment changes by −0.020 and +0.024 μB per formula unit.", "Its elastic constants didn't settle whether the structure is mechanically stable, and these results are for it with its symmetry kept.", "The remaining notes are on the crystal's structure and ground state.", "The magnetic order is undecided, since the lowest states are too close to rank with confidence. DFT often gives a metal weak moments that the real one lacks, so this one's may not be real."]}, "run_times": {"this_property": ["r²SCAN relaxation in a fixed cell, 5 runs (10 atoms, 384 k-points, spin-polarised): from 36 s (2 steps) to 59 s (4 steps) on 16 vCPUs (Intel Xeon), summing to 4.1 min."]}}